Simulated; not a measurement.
{"formula": "Pb2Ni(PO4)2", "space_group": "P2_1/c", "property": "altermagnetism and spin splitting", "method": {"name": "r²SCAN+U (U = 2.4 eV on Ni)", "program": "dft", "known_error": "Its classing of a given order agreed with a second analysis for all 137 antiferromagnets in our tests, so it is as sure as the calculated order and structure."}, "notes": ["In the calculated order, spins are opposed in all of the Ni–Ni pairs at 4.78 Å and in none at 5.17 Å. The real crystal's pattern can be another.", "The values leave out spin–orbit coupling.", "The remaining notes are on the crystal's structure and ground state.", "In our tests on oxides of divalent Mn or Ni, the gap in r²SCAN with a U was mostly too narrow, by up to 1.8 eV.", "With spin–orbit coupling a gap in r²SCAN+U is usually too narrow, so it needn't be nearer the real one than the gap without.", "r²SCAN+U can choose the wrong magnetic order, or give one to a crystal that really has none."], "caution": "The crystal's structure or ground state is in some doubt; see the notes after the results.", "values": {"is_altermagnet": false, "largest_spin_moment_within_a_sphere_μB": 1.72, "best_other_order_less_best_altermagnet_meV_per_magnetic_atom": -1.2}, "structure": {"cell": {"a": 5.295, "b": 15.493, "c": 8.464, "beta": 90.13}, "sites": [["Pb", "4e", 0.2357, 0.2366, 0.3183], ["Pb", "4e", 0.2503, 0.0074, 0.6764], ["Ni", "4e", 0.2846, 0.6353, 0.5202], ["P", "4e", 0.2409, 0.6653, 0.9051], ["P", "4e", 0.2564, 0.074, 0.0766], ["O", "4e", 0.0076, 0.1537, 0.5011], ["O", "4e", 0.0406, 0.1379, 0.1173], ["O", "4e", 0.1664, 0.6821, 0.7309], ["O", "4e", 0.1788, 0.5183, 0.6031], ["O", "4e", 0.3487, 0.0962, 0.9063], ["O", "4e", 0.4009, 0.7417, 0.9655], ["O", "4e", 0.3956, 0.5812, 0.925], ["O", "4e", 0.4897, 0.0968, 0.1831]], "relaxed_in": "r²SCAN+U (U = 2.4 eV on Ni)", "starting_structure": "a measured one from the Crystallography Open Database"}, "ground_state": {"method": "r²SCAN+U", "program": "dft", "energy_above_hull_meV_per_atom": 0, "magnetic_order": "antiferromagnetic"}, "notes_on_the_results": {"notes": ["It isn't an altermagnet, since a translation takes one spin's atoms to the other's, which makes the two spins' bands the same at every k-point. Of the orders that were searched, the best altermagnet lies 1.2 meV per Ni higher. That compares the best order of each sort on the structure and k-points of the search's rougher runs, and so leaves out what each gains by relaxing.", "The remaining notes are on the crystal's structure and ground state.", "The ground state's band edges weren't searched for again with spin–orbit coupling, so its gap with that may be too wide."]}}